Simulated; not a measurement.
{"formula": "Ba2MgP2", "space_group": "Ibam", "property": "Seebeck coefficient against doping and temperature", "of": {"carriers": "holes"}, "method": {"name": "Boltzmann equation at a constant relaxation time, on HSE06's bands with spin–orbit coupling, as our own script fitted them to its levels and r²SCAN's", "program": "The DFT code and BoltzTraP2 26.3.1", "known_error": "In our tests on 16 doped crystals with gaps under 1 eV in r²SCAN, it missed 66 measured coefficients by 20 μV/K in the median, and nine in ten by under 70."}, "notes": ["Each mass is that of one parabolic band with as many holes and the same conductivity or Seebeck coefficient.", "The values without an axis are for grains of all orientations side by side.", "While one sign of carrier conducts, the coefficient depends on how the relaxation time changes with energy, and not on its length. The second set of values has scattering in proportion to the density of states, which in doped crystals missed measurements by more, nearly always falling short, and sometimes had the wrong sign.", "Doping only moves the Fermi level in the static crystal's bands, which is crude at 10²¹ per cm³. Phonon drag and polarons are left out, and whether the crystal can be so doped or so heated isn't calculated."], "caution": "The crystal's structure or ground state is in some doubt; see the notes after the results.", "structure": {"cell": {"a": 7.023, "b": 13.079, "c": 6.462}, "sites": [["Ba", "8j", 0.1725, 0.3564, 0], ["Mg", "4a", 0, 0, 0.25], ["P", "8j", 0.2095, 0.1078, 0]], "relaxed_in": "r²SCAN+rVV10", "starting_structure": "a calculated one from the Alexandria database"}, "values": {"net_doping_per_cm3": [1e+18, 1e+19, 1e+20, 1e+21], "seebeck_coefficient_microvolt_per_K": {"300 K": [420, 235, 131, 56], "600 K": [590, 396, 229, 103], "900 K": [681, 486, 297, 138]}, "seebeck_coefficient_with_scattering_by_density_of_states_microvolt_per_K": {"300 K": [349, 160, 13, 2], "600 K": [458, 263, 90, 15], "900 K": [538, 345, 159, 35]}, "seebeck_coefficient_by_axis_microvolt_per_K": {"a": {"300 K": [416, 229, 122, 75], "600 K": [586, 392, 228, 116], "900 K": [684, 489, 302, 147]}, "b": {"300 K": [411, 222, 93, 60], "600 K": [553, 359, 194, 109], "900 K": [654, 459, 275, 139]}, "c": {"300 K": [430, 248, 159, 51], "600 K": [616, 421, 248, 98], "900 K": [694, 498, 306, 135]}}, "conductivity_over_relaxation_time_1e18_per_ohm_m_s": {"300 K": [0.058, 0.56, 4.8, 32], "600 K": [0.045, 0.44, 4.0, 29], "900 K": [0.034, 0.34, 3.2, 25]}, "conductivity_over_relaxation_time_by_axis_1e18_per_ohm_m_s": {"a": {"300 K": [0.026, 0.25, 2.0, 13], "600 K": [0.019, 0.18, 1.7, 12], "900 K": [0.014, 0.14, 1.4, 11]}, "b": {"300 K": [0.071, 0.69, 5.0, 20], "600 K": [0.045, 0.44, 3.6, 20], "900 K": [0.029, 0.29, 2.7, 18]}, "c": {"300 K": [0.076, 0.75, 7.3, 62], "600 K": [0.07, 0.7, 6.8, 55], "900 K": [0.059, 0.59, 5.7, 47]}}, "undoped_seebeck_coefficient_microvolt_per_K": {"600 K": -197, "900 K": -186}, "undoped_seebeck_coefficient_with_scattering_by_density_of_states_microvolt_per_K": {"600 K": -575, "900 K": -516}, "undoped_seebeck_coefficient_by_axis_microvolt_per_K": {"a": {"600 K": -358, "900 K": -329}, "b": {"600 K": -51, "900 K": -201}, "c": {"600 K": -226, "900 K": -133}}, "undoped_conductivity_over_relaxation_time_1e18_per_ohm_m_s": {"600 K": 1.6e-05, "900 K": 0.002}, "undoped_conductivity_over_relaxation_time_by_axis_1e18_per_ohm_m_s": {"a": {"600 K": 8e-06, "900 K": 0.001}, "b": {"600 K": 1.4e-05, "900 K": 0.0017}, "c": {"600 K": 2.6e-05, "900 K": 0.0033}}, "undoped_carriers_of_each_sign_per_cm3": {"600 K": 140000000000000.0, "900 K": 2.2e+16}, "fermi_level_below_the_valence_band_top_eV": {"300 K": [-0.06, 0.01, 0.11, 0.27], "600 K": [-0.2, -0.07, 0.06, 0.25], "900 K": [-0.38, -0.2, -0.01, 0.21]}, "conductivity_mass_in_electron_masses": {"300 K": [0.49, 0.5, 0.59, 0.89], "600 K": [0.63, 0.64, 0.7, 0.97], "900 K": [0.82, 0.83, 0.87, 1.1]}, "seebeck_mass_in_electron_masses": {"300 K": [0.57, 0.6, 1.1, 1.9], "600 K": [1.1, 1.1, 1.3, 1.9], "900 K": [1.4, 1.5, 1.5, 1.8]}, "highest_power_factor_over_relaxation_time_1e10_W_per_m_K2_s": {"300 K": 11, "600 K": 32, "900 K": 49}, "doping_at_that_power_factor_per_cm3": {"300 K": 3e+20, "600 K": 6e+20, "900 K": 8e+20}, "seebeck_coefficient_at_that_power_factor_microvolt_per_K": {"300 K": 98, "600 K": 126, "900 K": 155}, "with_a_coefficient_of_at_least_100_microvolt_per_K": {"highest_power_factor_over_relaxation_time_1e10_W_per_m_K2_s": {"300 K": 11}, "doping_at_that_power_factor_per_cm3": {"300 K": 3e+20}, "seebeck_coefficient_at_that_power_factor_microvolt_per_K": {"300 K": 101}}, "gap_of_these_bands_eV": 1.27}, "ground_state": {"method": "r²SCAN+rVV10", "program": "dft", "energy_above_hull_meV_per_atom": 0, "magnetic_order": "none"}, "notes_on_the_results": {"notes": ["The bands are r²SCAN's, corrected by a fit to HSE06's own levels at 49 k-points. Near the edges the fit misses a point that is left out of it by about 2 meV, on average.", "The bands have a gap of 1.27 eV, against a gap of 0.91 eV in r²SCAN with spin–orbit coupling.", "Within 0.3 eV of their top, the valence bands have maxima at the zone-boundary point k = (0, 1, 0) (one valley), at the zone-boundary point k = (0.5, 0.5, 0) (one valley, 0.14 eV lower), at a point near k = (0.32, 0.93, 0) (2 valleys, 0.25 eV lower), at a point near k = (0, 0.99, 0.15) (2 valleys, 0.27 eV lower) and further off at other points. Here k is in the reciprocal axes of the conventional cell. Valleys with a barrier of under 15 meV between them count as one. Where two bands cross, the interpolation can make the crossing look like a valley.", "The sums count the calculated bands' states within 1.2 eV of the band edges, with BoltzTraP2's limit on the Fermi function's argument (fd._FD_XMAX) set to 60. For the second set, our script finds the mean squared velocity at each energy in bins of 0.005 meV, on up to eight randomly shifted k-meshes.", "BoltzTraP2 interpolated the bands from 125 k-points that symmetry leaves distinct, and misses further points near the edges by about 3 meV. As a check, the sums were repeated with those further points in the interpolation, with other random shifts. That changes the given tables of Seebeck coefficients and conductivities by 2% or less, with a coefficient's size taken as at least 86 μV/K and at most 500.", "The undoped values hang on the gap, and the coefficient above all on the assumption that electrons and holes have the same relaxation time. At 600 and 900 K they hold only for a perfect crystal, since a real one's defects can outnumber so few carriers. At 300 K so few carriers cross the gap that they aren't given.", "The highest power factor is sought among the dopings of 10¹⁷ to 10²¹ per cm³ that give the coefficient the carriers' own sign, and leave the Fermi level within 0.5 eV of the gap. At 300 K its coefficient is under 100 μV/K in size, so the carriers' own conduction of heat would leave a poor thermoelectric.", "The remaining notes are on the crystal's structure and ground state.", "At its size, the gap in r²SCAN+rVV10 is typically 20 to 40% too narrow, by our tests, and can be under half the real one."]}, "run_times": {"this_property": ["r²SCAN single point, 2 runs (10 atoms): 11 s (32 k-points) and 20 s (128 k-points) on 4 vCPUs (Intel Xeon).", "r²SCAN single point with band energies (10 atoms, 75 k-points, bands at 95 k-points): 5 s on 16 vCPUs (AMD EPYC).", "r²SCAN single point with band energies (10 atoms, 75 k-points, bands at 4 k-points): 15 s on 4 vCPUs (Intel Xeon).", "r²SCAN+SOC single point with band energies, 4 runs (10 atoms, 72 k-points): from 7 s (bands at 6 k-points) to 20 s (bands at 85 k-points) on 16 vCPUs (AMD EPYC), summing to 56 s.", "Gaussian-process model of a hybrid's correction to the bands, 3 runs: 1 s each on 4 vCPUs, summing to 3 s.", "HSE06+SOC single point with band energies, 2 runs (10 atoms, 16 k-points, light settings): 58 s (bands at 19 k-points) and 3.7 min (bands at 24 k-points) on 16 vCPUs.", "BoltzTraP2, band interpolation and Boltzmann transport, 2 runs (10 atoms, 9 bands): 9 s (125 irreducible k-points) and 11 s (157 irreducible k-points) on 4 vCPUs (AMD EPYC).", "BoltzTraP2, band interpolation and search for valleys (10 atoms, 9 bands, 125 irreducible k-points): 2 s on 4 vCPUs (Intel Xeon).", "Together these used 96 vCPU-minutes."]}}